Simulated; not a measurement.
{"formula": "BiOF", "space_group": "R-3m", "property": "orbital make-up of the electronic states", "method": {"name": "r²SCAN, with Löwdin's projections of the states", "program": "our DFT code", "known_error": "In our tests on 61 crystals, our DFT code and VASP agreed within 0.05 eV on a centre and 1 point on a share nine times in ten, but another choice of orbitals often changes a share by 10 to 60% of itself, and typically moves a centre by 0.1 eV, or by 0.3 for an early metal's d and 0.7 for a metal's p."}, "notes": ["Our DFT code projects the states on free atoms' orbitals, made orthogonal by Löwdin's method, and our own script averages over energy, so counts and shares are approximate.", "A shell's centre is the mean energy of the middle 80% of its filled states, over all its element's atoms, and its marks are the means around their 10% and 90% points. Its count includes its share of the bonds, so a formally empty shell has one too.", "What a shell has below the lowest energy that is counted, as in the 2s bands of N, O and F, is left out, so its count can be short.", "Energies are from the valence-band top, and states are counted down to −12 eV, or −17 for Bi 6s. A shell may have gaps between its marks, so its centre is a mean and needn't be a level. Weight in a distant band can pull a mark far out, and the centre too.", "The shares of the highest filled and the lowest empty state are means over any states that are degenerate with them. Those within 0.3 eV can differ, since a flatter band nearby can outweigh that state.", "The rest of the states lies in shells that aren't named, such as most elements' outer s, or in no orbital, as between the atoms.", "These states are calculated without spin–orbit coupling, which would split Bi 6p.", "The remaining notes are on the crystal's structure and ground state.", "With spin–orbit coupling a gap in r²SCAN is usually too narrow, so it needn't be nearer the real one than the gap without."], "caution": "The crystal's structure or ground state is in some doubt; see the notes after the results.", "values": {"filled_shells": {"Bi 6s": {"electrons_per_atom": 1.8, "centre_eV": -7.87, "lower_mark_eV": -9.8, "upper_mark_eV": -0.5}, "Bi 6p": {"electrons_per_atom": 1.2, "centre_eV": -3.67, "lower_mark_eV": -4.9, "upper_mark_eV": -1.1}, "O 2p": {"electrons_per_atom": 5.0, "centre_eV": -2.14, "lower_mark_eV": -5.5, "upper_mark_eV": -0.4}, "F 2p": {"electrons_per_atom": 5.7, "centre_eV": -3.48, "lower_mark_eV": -4.8, "upper_mark_eV": -1.6}}, "shares_within_0.3_eV_of_the_valence_band_top_percent": {"O 2p": 65, "Bi 6s": 16, "F 2p": 12, "Bi 6p": 5, "the rest": 1}, "shares_within_0.3_eV_of_the_conduction_band_bottom_percent": {"Bi 6p": 77, "F 2p": 2, "O 2p": 2, "Bi 6s": 2, "the rest": 17}, "shares_of_the_highest_filled_state_percent": {"O 2p": 66, "Bi 6s": 16, "F 2p": 14, "Bi 6p": 3, "the rest": 1}, "shares_of_the_lowest_empty_state_percent": {"Bi 6p": 78, "Bi 6s": 2, "O 2p": 1, "F 2p": 1, "the rest": 17}}, "structure": {"cell": {"a": 3.985, "c": 20.259}, "sites": [["Bi", "6c", 0, 0, 0.2386], ["O", "6c", 0, 0, 0.1287], ["F", "6c", 0, 0, 0.3798]], "relaxed_in": "r²SCAN", "starting_structure": "a calculated one from the Open Quantum Materials Database"}, "ground_state": {"method": "r²SCAN", "program": "our DFT code", "energy_above_hull_meV_per_atom": 32, "magnetic_order": "none"}, "notes_on_the_results": {"notes": ["The remaining notes are on the crystal's structure and ground state.", "The crystal lies 32 meV per atom above another structure of this formula, one built by analogy with a form of ScOF, in space group Pbcm.", "Another structure of this formula, a measured one (COD 1008842) in space group P4/nmm, lies 30 meV per atom below the crystal.", "Without spin–orbit coupling, a wide gap in r²SCAN of an oxide of Bi is typically within about 10% of the measured edge of absorption."]}, "run_times": {"this_property": ["Our DFT code, r²SCAN single point with density of states (6 atoms, 8×8×8 k-mesh, 16×16×16 k-mesh for the density of states): 8 s on 16 vCPUs (Intel Xeon)."]}}